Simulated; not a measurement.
{"formula": "Rb3Ca2H7", "space_group": "I4/mmm", "property": "spin–orbit splittings at the band edges", "method": {"name": "r²SCAN with spin–orbit coupling", "program": "dft", "known_error": "In our tests on 11 semiconductors with no atom heavier than tellurium, r²SCAN's split-off energies were typically 5% under the measured ones (in Carrier and Wei, arXiv:cond-mat/0403409), while its gaps are usually too narrow, and its spin splittings have had only one test against measurement (Sakano et al., arXiv:1205.3005)."}, "notes": ["The bands, and so the gap, were made self-consistent with spin–orbit coupling, with no atom moved.", "The crystal has an inversion, which with time reversal keeps every level twofold, so no band's spins are split.", "Coordinates of k are in the reciprocal axes of the conventional cell.", "The remaining notes are on the crystal's structure and ground state.", "The gap in r²SCAN is typically 20 to 30% too narrow, by our tests."], "values": {"r²SCAN_gap_without_the_coupling_eV": 3.7, "r²SCAN_gap_with_the_coupling_eV": 3.7, "valence_top_at": "near k = (0.46, 0, 1)", "conduction_bottom_at": "near k = (0.51, 0.01, 0.17)", "valence_spin_splitting_meV": 0, "valence_spin_splitting_coefficient_α_eV_Å": 0, "conduction_spin_splitting_meV": 0, "conduction_spin_splitting_coefficient_α_eV_Å": 0}, "structure": {"cell": {"a": 4.498, "c": 23.778}, "sites": [["Rb", "2a", 0, 0, 0], ["Rb", "4e", 0, 0, 0.1862], ["Ca", "4e", 0, 0, 0.4045], ["H", "2b", 0, 0, 0.5], ["H", "4e", 0, 0, 0.3081], ["H", "8g", 0, 0.5, 0.0949]], "relaxed_in": "r²SCAN", "starting_structure": "a calculated one, made by putting other elements into a structure from the Materials Project or the Crystallography Open Database and relaxing it with the learned potential PET-OMat"}, "ground_state": {"method": "r²SCAN", "program": "dft", "energy_above_hull_meV_per_atom": 6, "magnetic_order": "none"}, "notes_on_the_results": {"notes": ["Without the coupling, neither edge is a threefold level that lies clear of the other bands, so no split-off energy is given."]}, "run_times": {"this_property": ["r²SCAN+SOC single point with band energies (12 atoms, 49 k-points, with a search for the band edges over many further k-points): 5 s on 16 vCPUs (AMD EPYC)."]}}